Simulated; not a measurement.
{"material": "amorphous Ta₀.₅Y₀.₅O₁.₄₅N₀.₃₆ on 4H-SiC", "family": "amorphous insulators on GaN and silicon carbide", "design": {"channel": "4H-SiC", "host": "Ta", "guest": "Y", "share": 0.5, "nitrogen": 0.2}, "what": "one periodic stack of amorphous Ta₀.₅Y₀.₅O₁.₄₅N₀.₃₆ and 4H-SiC(0001), with two interfaces", "formula": "Ta16Y16C120H24N14O55Si120", "method": "Quenched from the melt with the learned potential PET-MAD, and partly relaxed in r²SCAN with the channel's inner planes held. The barriers use this stack's line-up, HSE06 edges for the channel, and dielectric-dependent PBE0 edges for the vibrating glass. The channel is two mirrored halves, whose backs are capped with hydrogen and face each other across a gap.", "check_against_measurements": {"summary": "Barriers for holes were compared with 18 photoemission values from three groups, mostly of simple oxides on GaN. A change of insulator within one group's values was 0.63 eV off, against 1.03 eV for predicting no change, but among the metal oxides alone it was hardly better than predicting no change. Barriers for electrons failed the same check (1.6 eV off, no better than no change), and oxynitrides, the interface's own dipole and the other properties are unchecked.", "properties": {"barrier for holes": {"bar": "missed, with an error in a change of 0.63 eV, where 0.5 was allowed and predicting no change gives 1.03", "least_change_taken_as_resolved": "0.65 eV"}}, "failed": {"barrier for electrons": "an error in a change of 1.63 eV, against a bar of 0.50 and 1.60 for predicting no change"}}, "known_limit": "Against 12 measured cases on GaN and SiC, ten of this method's conduction edges were within about 0.8 eV, as often high as low. MgO's was about 3 eV too low, and that of an oxide of Al and Ti 1.5 eV too high. So a change in the barrier for electrons between insulators was no better than predicting none.", "caveats": ["By our own rule, a cell is partly crystallised if its cations' strongest Bragg peak is over half a perfect crystal's. Glassy ones have 0.15 to 0.4 of it, and some lie between.", "The hybrid's gaps of these glasses can miss those of real films by about 2 eV either way. Silica's is 9.9 eV against a measured 8.9 (Afanas'ev and Stesmans, 2000), and MgO's barriers on GaN are 2.3 eV for holes and 0.1 for electrons, against a measured 1.2 and 2.8 (Supardan and colleagues, 2019)."], "quench_ps": 13.8, "partly_crystallised": false, "strongest_bragg_peak_of_the_cations": 0.196, "barriers_ev": {"electrons": -0.061, "holes": 1.58}, "r2scan_gap_at_one_k_point_ev": 2.246, "largest_force_left_ev_angstrom": 0.293, "structure_from_learned_potential": {"lattice_angstrom": [[9.228, 5.328, 0.0], [-9.228, 5.328, 0.0], [0.0, 0.0, 44.556]], "sites_fractional": [["Si", 0.9975, 0.4985, 0.6169], ["Si", 0.1695, 0.8323, 0.617], ["Si", 0.0013, 0.0003, 0.6169], ["Si", 0.1687, 0.3317, 0.6156], ["Si", 0.3339, 0.6634, 0.6137], ["Si", 0.3341, 0.1635, 0.6149], ["Si", 0.5021, 0.5035, 0.6147], ["Si", 0.6675, 0.8321, 0.613], ["Si", 0.4984, 0.9964, 0.6133], ["Si", 0.6663, 0.3352, 0.6159], ["Si", 0.8351, 0.6669, 0.6148], ["Si", 0.8319, 0.165, 0.6148], ["C", 0.1653, 0.6634, 0.602], ["C", 0.3334, 0.9977, 0.6006], ["C", 0.167, 0.1656, 0.6015], ["C", 0.3331, 0.4969, 0.6005], ["C", 0.5001, 0.8313, 0.6001], ["C", 0.5007, 0.335, 0.6016], ["C", 0.668, 0.6664, 0.6001], ["C", 0.834, 0.0002, 0.6011], ["C", 0.6659, 0.1669, 0.6011], ["C", 0.8334, 0.499, 0.6014], ["C", 0.0031, 0.834, 0.6018], ["C", 0.0008, 0.3326, 0.6023], ["Si", 0.1657, 0.6659, 0.5591], ["Si", 0.3328, 0.9994, 0.5585], ["Si", 0.1664, 0.1662, 0.559], ["Si", 0.333, 0.4989, 0.5583], ["Si", 0.4999, 0.8331, 0.5579], ["Si", 0.5004, 0.3339, 0.5588], ["Si", 0.6669, 0.6664, 0.5581], ["Si", 0.8338, 0.0002, 0.5586], ["Si", 0.6665, 0.1671, 0.5586], ["Si", 0.8335, 0.4998, 0.5589], ["Si", 0.0011, 0.8338, 0.5592], ["Si", 0.0003, 0.3334, 0.5591], ["C", 0.1667, 0.5, 0.5445], ["C", 0.3333, 0.8333, 0.5445], ["C", 0.1667, 1.0, 0.5445], ["C", 0.3333, 0.3333, 0.5445], ["C", 0.5, 0.6667, 0.5445], ["C", 0.5, 0.1667, 0.5445], ["C", 0.6667, 0.5, 0.5445], ["C", 0.8333, 0.8333, 0.5445], ["C", 0.6667, 1.0, 0.5445], ["C", 0.8333, 0.3333, 0.5445], ["C", 0.0, 0.6667, 0.5445], ["C", 0.0, 0.1667, 0.5445], ["Si", 0.1667, 0.5, 0.502], ["Si", 0.3333, 0.8333, 0.502], ["Si", 0.1667, 1.0, 0.502], ["Si", 0.3333, 0.3333, 0.502], ["Si", 0.5, 0.6667, 0.502], ["Si", 0.5, 0.1667, 0.502], ["Si", 0.6667, 0.5, 0.502], ["Si", 0.8333, 0.8333, 0.502], ["Si", 0.6667, 1.0, 0.502], ["Si", 0.8333, 0.3333, 0.502], ["Si", 0.0, 0.6667, 0.502], ["Si", 0.0, 0.1667, 0.502], ["C", 0.1667, 0.6667, 0.4879], ["C", 0.3333, 0.0, 0.4879], ["C", 0.1667, 0.1667, 0.4879], ["C", 0.3333, 0.5, 0.4879], ["C", 0.5, 0.8333, 0.4879], ["C", 0.5, 0.3333, 0.4879], ["C", 0.6667, 0.6667, 0.4879], ["C", 0.8333, 0.0, 0.4879], ["C", 0.6667, 0.1667, 0.4879], ["C", 0.8333, 0.5, 0.4879], ["C", 0.0, 0.8333, 0.4879], ["C", 0.0, 0.3333, 0.4879], ["Si", 0.1667, 0.6667, 0.4455], ["Si", 0.3333, 0.0, 0.4455], ["Si", 0.1667, 0.1667, 0.4455], ["Si", 0.3333, 0.5, 0.4455], ["Si", 0.5, 0.8333, 0.4455], ["Si", 0.5, 0.3333, 0.4455], ["Si", 0.6667, 0.6667, 0.4455], ["Si", 0.8333, 0.0, 0.4455], ["Si", 0.6667, 0.1667, 0.4455], ["Si", 0.8333, 0.5, 0.4455], ["Si", 0.0, 0.8333, 0.4455], ["Si", 0.0, 0.3333, 0.4455], ["C", 1.0, 0.5, 0.4315], ["C", 0.1667, 0.8333, 0.4315], ["C", 0.0, 0.0, 0.4315], ["C", 0.1667, 0.3333, 0.4315], ["C", 0.3333, 0.6667, 0.4315], ["C", 0.3333, 0.1667, 0.4315], ["C", 0.5, 0.5, 0.4315], ["C", 0.6667, 0.8333, 0.4315], ["C", 0.5, 1.0, 0.4315], ["C", 0.6667, 0.3333, 0.4315], ["C", 0.8333, 0.6667, 0.4315], ["C", 0.8333, 0.1667, 0.4315], ["Si", 1.0, 0.5, 0.389], ["Si", 0.1667, 0.8333, 0.389], ["Si", 0.0, 0.0, 0.389], ["Si", 0.1667, 0.3333, 0.389], ["Si", 0.3333, 0.6667, 0.389], ["Si", 0.3333, 0.1667, 0.389], ["Si", 0.5, 0.5, 0.389], ["Si", 0.6667, 0.8333, 0.389], ["Si", 0.5, 1.0, 0.389], ["Si", 0.6667, 0.3333, 0.389], ["Si", 0.8333, 0.6667, 0.389], ["Si", 0.8333, 0.1667, 0.389], ["C", 0.1667, 0.6667, 0.3749], ["C", 0.3333, 0.0, 0.3749], ["C", 0.1667, 0.1667, 0.3749], ["C", 0.3333, 0.5, 0.3749], ["C", 0.5, 0.8333, 0.3749], ["C", 0.5, 0.3333, 0.3749], ["C", 0.6667, 0.6667, 0.3749], ["C", 0.8333, 0.0, 0.3749], ["C", 0.6667, 0.1667, 0.3749], ["C", 0.8333, 0.5, 0.3749], ["C", 0.0, 0.8333, 0.3749], ["C", 0.0, 0.3333, 0.3749], ["H", 0.1667, 0.6667, 0.3508], ["H", 0.3333, 0.0, 0.3508], ["H", 0.1667, 0.1667, 0.3508], ["H", 0.3333, 0.5, 0.3508], ["H", 0.5, 0.8333, 0.3508], ["H", 0.5, 0.3333, 0.3508], ["H", 0.6667, 0.6667, 0.3508], ["H", 0.8333, 0.0, 0.3508], ["H", 0.6667, 0.1667, 0.3508], ["H", 0.8333, 0.5, 0.3508], ["H", 0.0, 0.8333, 0.3508], ["H", 0.0, 0.3333, 0.3508], ["Si", 0.9983, 0.5051, 0.999], ["Si", 0.1647, 0.8341, 0.9989], ["Si", 0.9973, 0.0037, 0.9997], ["Si", 0.169, 0.3375, 0.0005], ["Si", 0.3302, 0.665, 0.0005], ["Si", 0.3345, 0.1692, 1.0], ["Si", 0.498, 0.5001, 0.0004], ["Si", 0.6586, 0.8342, 0.0001], ["Si", 0.4991, 0.0006, 0.999], ["Si", 0.6652, 0.3337, 0.0005], ["Si", 0.8322, 0.6688, 0.9987], ["Si", 0.8339, 0.1708, 0.0008], ["C", 0.1639, 0.6685, 0.0139], ["C", 0.3314, 0.0008, 0.0133], ["C", 0.1662, 0.1681, 0.0137], ["C", 0.3332, 0.5004, 0.0149], ["C", 0.4953, 0.8341, 0.0147], ["C", 0.4993, 0.3341, 0.0145], ["C", 0.6658, 0.6683, 0.0132], ["C", 0.8307, 0.0013, 0.0139], ["C", 0.6661, 0.1675, 0.0141], ["C", 0.8315, 0.5023, 0.0135], ["C", 0.9986, 0.8361, 0.0131], ["C", 0.0016, 0.3388, 0.0136], ["Si", 0.166, 0.6671, 0.0563], ["Si", 0.3329, 0.9998, 0.0561], ["Si", 0.1667, 0.1667, 0.0564], ["Si", 0.3333, 0.5, 0.0568], ["Si", 0.4991, 0.8337, 0.0565], ["Si", 0.4998, 0.3333, 0.0567], ["Si", 0.6667, 0.6669, 0.0561], ["Si", 0.8328, 0.0001, 0.0564], ["Si", 0.6664, 0.1664, 0.0564], ["Si", 0.8331, 0.5006, 0.0562], ["Si", 0.9998, 0.8338, 0.056], ["Si", 0.0006, 0.3349, 0.0563], ["C", 0.1667, 0.5, 0.0705], ["C", 0.3333, 0.8333, 0.0705], ["C", 0.1667, 1.0, 0.0705], ["C", 0.3333, 0.3333, 0.0705], ["C", 0.5, 0.6667, 0.0705], ["C", 0.5, 0.1667, 0.0705], ["C", 0.6667, 0.5, 0.0705], ["C", 0.8333, 0.8333, 0.0705], ["C", 0.6667, 1.0, 0.0705], ["C", 0.8333, 0.3333, 0.0705], ["C", 0.0, 0.6667, 0.0705], ["C", 0.0, 0.1667, 0.0705], ["Si", 0.1667, 0.5, 0.113], ["Si", 0.3333, 0.8333, 0.113], ["Si", 0.1667, 1.0, 0.113], ["Si", 0.3333, 0.3333, 0.113], ["Si", 0.5, 0.6667, 0.113], ["Si", 0.5, 0.1667, 0.113], ["Si", 0.6667, 0.5, 0.113], ["Si", 0.8333, 0.8333, 0.113], ["Si", 0.6667, 1.0, 0.113], ["Si", 0.8333, 0.3333, 0.113], ["Si", 0.0, 0.6667, 0.113], ["Si", 0.0, 0.1667, 0.113], ["C", 0.1667, 0.6667, 0.1272], ["C", 0.3333, 0.0, 0.1272], ["C", 0.1667, 0.1667, 0.1272], ["C", 0.3333, 0.5, 0.1272], ["C", 0.5, 0.8333, 0.1272], ["C", 0.5, 0.3333, 0.1272], ["C", 0.6667, 0.6667, 0.1272], ["C", 0.8333, 0.0, 0.1272], ["C", 0.6667, 0.1667, 0.1272], ["C", 0.8333, 0.5, 0.1272], ["C", 0.0, 0.8333, 0.1272], ["C", 0.0, 0.3333, 0.1272], ["Si", 0.1667, 0.6667, 0.1695], ["Si", 0.3333, 0.0, 0.1695], ["Si", 0.1667, 0.1667, 0.1695], ["Si", 0.3333, 0.5, 0.1695], ["Si", 0.5, 0.8333, 0.1695], ["Si", 0.5, 0.3333, 0.1695], ["Si", 0.6667, 0.6667, 0.1695], ["Si", 0.8333, 0.0, 0.1695], ["Si", 0.6667, 0.1667, 0.1695], ["Si", 0.8333, 0.5, 0.1695], ["Si", 0.0, 0.8333, 0.1695], ["Si", 0.0, 0.3333, 0.1695], ["C", 1.0, 0.5, 0.1835], ["C", 0.1667, 0.8333, 0.1835], ["C", 0.0, 0.0, 0.1835], ["C", 0.1667, 0.3333, 0.1835], ["C", 0.3333, 0.6667, 0.1835], ["C", 0.3333, 0.1667, 0.1835], ["C", 0.5, 0.5, 0.1835], ["C", 0.6667, 0.8333, 0.1835], ["C", 0.5, 1.0, 0.1835], ["C", 0.6667, 0.3333, 0.1835], ["C", 0.8333, 0.6667, 0.1835], ["C", 0.8333, 0.1667, 0.1835], ["Si", 1.0, 0.5, 0.226], ["Si", 0.1667, 0.8333, 0.226], ["Si", 0.0, 0.0, 0.226], ["Si", 0.1667, 0.3333, 0.226], ["Si", 0.3333, 0.6667, 0.226], ["Si", 0.3333, 0.1667, 0.226], ["Si", 0.5, 0.5, 0.226], ["Si", 0.6667, 0.8333, 0.226], ["Si", 0.5, 1.0, 0.226], ["Si", 0.6667, 0.3333, 0.226], ["Si", 0.8333, 0.6667, 0.226], ["Si", 0.8333, 0.1667, 0.226], ["C", 0.1667, 0.6667, 0.2402], ["C", 0.3333, 0.0, 0.2402], ["C", 0.1667, 0.1667, 0.2402], ["C", 0.3333, 0.5, 0.2402], ["C", 0.5, 0.8333, 0.2402], ["C", 0.5, 0.3333, 0.2402], ["C", 0.6667, 0.6667, 0.2402], ["C", 0.8333, 0.0, 0.2402], ["C", 0.6667, 0.1667, 0.2402], ["C", 0.8333, 0.5, 0.2402], ["C", 0.0, 0.8333, 0.2402], ["C", 0.0, 0.3333, 0.2402], ["H", 0.1667, 0.6667, 0.2642], ["H", 0.3333, 0.0, 0.2642], ["H", 0.1667, 0.1667, 0.2642], ["H", 0.3333, 0.5, 0.2642], ["H", 0.5, 0.8333, 0.2642], ["H", 0.5, 0.3333, 0.2642], ["H", 0.6667, 0.6667, 0.2642], ["H", 0.8333, 0.0, 0.2642], ["H", 0.6667, 0.1667, 0.2642], ["H", 0.8333, 0.5, 0.2642], ["H", 0.0, 0.8333, 0.2642], ["H", 0.0, 0.3333, 0.2642], ["O", 0.9932, 0.4213, 0.8426], ["O", 0.4869, 0.4876, 0.9639], ["O", 0.277, 0.3898, 0.7694], ["N", 0.2948, 0.2037, 0.7263], ["Y", 0.8758, 0.3127, 0.7525], ["O", 0.8423, 0.6771, 0.9614], ["O", 0.8793, 0.0622, 0.9103], ["Ta", 0.4994, 0.687, 0.6799], ["O", 0.0586, 0.7186, 0.7799], ["N", 0.568, 0.131, 0.8454], ["Y", 0.6886, 0.0117, 0.8782], ["O", 0.5076, 0.9936, 0.6508], ["N", 0.0095, 0.5133, 0.7196], ["O", 0.1756, 0.3353, 0.6535], ["Y", 0.0604, 0.2832, 0.8647], ["O", 0.6627, 0.1858, 0.9056], ["O", 0.8692, 0.085, 0.8426], ["Ta", 0.3201, 0.891, 0.6868], ["O", 0.3549, 0.0152, 0.9106], ["O", 0.4562, 0.8359, 0.8848], ["N", 0.7813, 0.4007, 0.7959], ["Y", 0.0689, 0.9084, 0.8037], ["O", 0.9892, 0.5192, 0.962], ["O", 0.5884, 0.8586, 0.8327], ["O", 0.8549, 0.1885, 0.9641], ["N", 0.9834, 0.9968, 0.655], ["N", 0.6678, 0.3323, 0.6555], ["O", 0.1424, 0.9202, 0.8486], ["O", 0.1736, 0.22, 0.9136], ["O", 0.511, 0.3311, 0.8151], ["Ta", 0.7471, 0.9603, 0.8093], ["O", 0.4149, 0.53, 0.7073], ["O", 0.2014, 0.835, 0.7218], ["O", 0.063, 0.4806, 0.778], ["N", 0.196, 0.8362, 0.6547], ["Ta", 0.4724, 0.1989, 0.7345], ["O", 0.913, 0.7704, 0.7104], ["O", 0.4177, 0.7892, 0.6982], ["N", 0.8265, 0.6686, 0.6531], ["Y", 0.0116, 0.3395, 0.6838], ["Y", 0.6496, 0.365, 0.8762], ["Y", 0.4655, 0.6208, 0.756], ["Y", 0.349, 0.3235, 0.6789], ["O", 0.7085, 0.8022, 0.8867], ["O", 0.8448, 0.8403, 0.8154], ["O", 0.9262, 0.6518, 0.8296], ["O", 0.8431, 0.5442, 0.9], ["O", 0.0336, 0.2471, 0.7313], ["Ta", 0.9719, 0.5186, 0.811], ["N", 0.7401, 0.1243, 0.7895], ["N", 0.2804, 0.3894, 0.8455], ["O", 0.6582, 0.5637, 0.8554], ["Ta", 0.3715, 0.3844, 0.9298], ["O", 0.9947, 0.0141, 0.9622], ["O", 0.4716, 0.1225, 0.7732], ["O", 0.3571, 0.6616, 0.6498], ["O", 0.1578, 0.8303, 0.9614], ["Ta", 0.5336, 0.1726, 0.9361], ["O", 0.6453, 0.834, 0.9641], ["Y", 0.3599, 0.8023, 0.9315], ["O", 0.8204, 0.1671, 0.6523], ["O", 0.5001, 0.5174, 0.6522], ["Ta", 0.9799, 0.6415, 0.9307], ["O", 0.7089, 0.6301, 0.7576], ["O", 0.6657, 0.8195, 0.6506], ["O", 0.3217, 0.6511, 0.9649], ["Ta", 0.8032, 0.8142, 0.7413], ["Ta", 0.6511, 0.1681, 0.6737], ["O", 0.6555, 0.3224, 0.9638], ["Y", 0.793, 0.8382, 0.9334], ["N", 0.4871, 0.3193, 0.911], ["Ta", 0.1522, 0.1937, 0.7529], ["Y", 0.7007, 0.5694, 0.8064], ["Y", 0.1688, 0.0153, 0.931], ["Ta", 0.8445, 0.8299, 0.6742], ["O", 0.1725, 0.3339, 0.9631], ["O", 0.4899, 0.5675, 0.8035], ["O", 0.6345, 0.372, 0.7262], ["Y", 0.4975, 0.6422, 0.8639], ["O", 0.9842, 0.4885, 0.654], ["O", 0.9897, 0.984, 0.7572], ["O", 0.3181, 0.6942, 0.756], ["O", 0.0142, 0.3564, 0.9077], ["O", 0.6842, 0.855, 0.7697], ["Ta", 0.3485, 0.3595, 0.8102], ["Y", 0.8818, 0.7552, 0.8677], ["O", 0.3396, 0.1642, 0.651], ["O", 0.1967, 0.1541, 0.795], ["Y", 0.3495, 0.9516, 0.8649], ["O", 0.9796, 0.8227, 0.913], ["N", 0.6852, 0.8008, 0.7075], ["Y", 0.8393, 0.5274, 0.6898], ["O", 0.3965, 0.5371, 0.9065], ["O", 0.7886, 0.2439, 0.7054], ["Ta", 0.619, 0.1964, 0.8052], ["O", 0.1463, 0.6982, 0.909], ["Ta", 0.1373, 0.6644, 0.7465], ["N", 0.4748, 0.0894, 0.7016], ["O", 0.3413, 0.1759, 0.9624], ["N", 0.4989, 0.0103, 0.9608], ["Ta", 0.0001, 0.2248, 0.935]]}, "structure_after_r2scan": {"lattice_angstrom": [[9.228, 5.328, 0.0], [-9.228, 5.328, 0.0], [0.0, 0.0, 44.556]], "sites_fractional": [["Si", 0.0005, 0.4981, 0.6161], ["Si", 0.1709, 0.8317, 0.6172], ["Si", 0.0006, 0.9992, 0.6169], ["Si", 0.1716, 0.3309, 0.616], ["Si", 0.3336, 0.6624, 0.6135], ["Si", 0.3331, 0.1617, 0.6149], ["Si", 0.5022, 0.5032, 0.6145], ["Si", 0.667, 0.8317, 0.6134], ["Si", 0.4995, 0.998, 0.6134], ["Si", 0.6673, 0.3372, 0.6155], ["Si", 0.8365, 0.6678, 0.6142], ["Si", 0.8334, 0.1655, 0.6152], ["C", 0.1664, 0.6635, 0.6017], ["C", 0.3342, 0.9973, 0.6006], ["C", 0.1671, 0.1643, 0.6015], ["C", 0.3339, 0.4969, 0.6002], ["C", 0.5006, 0.8321, 0.6004], ["C", 0.5003, 0.3342, 0.6015], ["C", 0.6684, 0.6667, 0.6001], ["C", 0.8334, 0.9999, 0.6013], ["C", 0.6676, 0.1679, 0.6014], ["C", 0.8354, 0.4997, 0.6012], ["C", 0.0046, 0.8344, 0.6017], ["C", 0.0025, 0.3318, 0.6025], ["Si", 0.1659, 0.666, 0.559], ["Si", 0.3328, 0.9992, 0.5585], ["Si", 0.1664, 0.166, 0.559], ["Si", 0.333, 0.4987, 0.5583], ["Si", 0.5001, 0.8332, 0.5581], ["Si", 0.5, 0.3337, 0.5588], ["Si", 0.6668, 0.6665, 0.5582], ["Si", 0.8335, 0.0002, 0.5587], ["Si", 0.6668, 0.1672, 0.5586], ["Si", 0.8337, 0.4999, 0.5587], ["Si", 0.0015, 0.834, 0.5592], ["Si", 0.0007, 0.3329, 0.5592], ["C", 0.1667, 0.5, 0.5445], ["C", 0.3333, 0.8333, 0.5445], ["C", 0.1667, 1.0, 0.5445], ["C", 0.3333, 0.3333, 0.5445], ["C", 0.5, 0.6667, 0.5445], ["C", 0.5, 0.1667, 0.5445], ["C", 0.6667, 0.5, 0.5445], ["C", 0.8333, 0.8333, 0.5445], ["C", 0.6667, 1.0, 0.5445], ["C", 0.8333, 0.3333, 0.5445], ["C", 0.0, 0.6667, 0.5445], ["C", 0.0, 0.1667, 0.5445], ["Si", 0.1667, 0.5, 0.502], ["Si", 0.3333, 0.8333, 0.502], ["Si", 0.1667, 1.0, 0.502], ["Si", 0.3333, 0.3333, 0.502], ["Si", 0.5, 0.6667, 0.502], ["Si", 0.5, 0.1667, 0.502], ["Si", 0.6667, 0.5, 0.502], ["Si", 0.8333, 0.8333, 0.502], ["Si", 0.6667, 1.0, 0.502], ["Si", 0.8333, 0.3333, 0.502], ["Si", 0.0, 0.6667, 0.502], ["Si", 0.0, 0.1667, 0.502], ["C", 0.1667, 0.6667, 0.4879], ["C", 0.3333, 0.0, 0.4879], ["C", 0.1667, 0.1667, 0.4879], ["C", 0.3333, 0.5, 0.4879], ["C", 0.5, 0.8333, 0.4879], ["C", 0.5, 0.3333, 0.4879], ["C", 0.6667, 0.6667, 0.4879], ["C", 0.8333, 0.0, 0.4879], ["C", 0.6667, 0.1667, 0.4879], ["C", 0.8333, 0.5, 0.4879], ["C", 0.0, 0.8333, 0.4879], ["C", 0.0, 0.3333, 0.4879], ["Si", 0.1667, 0.6667, 0.4455], ["Si", 0.3333, 0.0, 0.4455], ["Si", 0.1667, 0.1667, 0.4455], ["Si", 0.3333, 0.5, 0.4455], ["Si", 0.5, 0.8333, 0.4455], ["Si", 0.5, 0.3333, 0.4455], ["Si", 0.6667, 0.6667, 0.4455], ["Si", 0.8333, 0.0, 0.4455], ["Si", 0.6667, 0.1667, 0.4455], ["Si", 0.8333, 0.5, 0.4455], ["Si", 0.0, 0.8333, 0.4455], ["Si", 0.0, 0.3333, 0.4455], ["C", 1.0, 0.5, 0.4315], ["C", 0.1667, 0.8333, 0.4315], ["C", 0.0, 0.0, 0.4315], ["C", 0.1667, 0.3333, 0.4315], ["C", 0.3333, 0.6667, 0.4315], ["C", 0.3333, 0.1667, 0.4315], ["C", 0.5, 0.5, 0.4315], ["C", 0.6667, 0.8333, 0.4315], ["C", 0.5, 1.0, 0.4315], ["C", 0.6667, 0.3333, 0.4315], ["C", 0.8333, 0.6667, 0.4315], ["C", 0.8333, 0.1667, 0.4315], ["Si", 1.0, 0.5, 0.389], ["Si", 0.1667, 0.8333, 0.389], ["Si", 0.0, 0.0, 0.389], ["Si", 0.1667, 0.3333, 0.389], ["Si", 0.3333, 0.6667, 0.389], ["Si", 0.3333, 0.1667, 0.389], ["Si", 0.5, 0.5, 0.389], ["Si", 0.6667, 0.8333, 0.389], ["Si", 0.5, 1.0, 0.389], ["Si", 0.6667, 0.3333, 0.389], ["Si", 0.8333, 0.6667, 0.389], ["Si", 0.8333, 0.1667, 0.389], ["C", 0.1667, 0.6667, 0.3749], ["C", 0.3333, 0.0, 0.3749], ["C", 0.1667, 0.1667, 0.3749], ["C", 0.3333, 0.5, 0.3749], ["C", 0.5, 0.8333, 0.3749], ["C", 0.5, 0.3333, 0.3749], ["C", 0.6667, 0.6667, 0.3749], ["C", 0.8333, 0.0, 0.3749], ["C", 0.6667, 0.1667, 0.3749], ["C", 0.8333, 0.5, 0.3749], ["C", 0.0, 0.8333, 0.3749], ["C", 0.0, 0.3333, 0.3749], ["H", 0.1667, 0.6667, 0.3508], ["H", 0.3333, 0.0, 0.3508], ["H", 0.1667, 0.1667, 0.3508], ["H", 0.3333, 0.5, 0.3508], ["H", 0.5, 0.8333, 0.3508], ["H", 0.5, 0.3333, 0.3508], ["H", 0.6667, 0.6667, 0.3508], ["H", 0.8333, 0.0, 0.3508], ["H", 0.6667, 0.1667, 0.3508], ["H", 0.8333, 0.5, 0.3508], ["H", 0.0, 0.8333, 0.3508], ["H", 0.0, 0.3333, 0.3508], ["Si", 0.9987, 0.5037, 0.9993], ["Si", 0.1646, 0.8328, 0.9992], ["Si", 0.9976, 0.0024, 0.9998], ["Si", 0.169, 0.3361, 0.0005], ["Si", 0.3303, 0.6638, 0.0006], ["Si", 0.3348, 0.1684, 0.0001], ["Si", 0.4982, 0.4993, 0.0004], ["Si", 0.6589, 0.8336, 0.0], ["Si", 0.4991, 0.9997, 0.9994], ["Si", 0.6656, 0.3327, 0.0007], ["Si", 0.8327, 0.6675, 0.9989], ["Si", 0.8344, 0.1698, 0.0008], ["C", 0.1643, 0.6675, 0.014], ["C", 0.3314, 0.0001, 0.0135], ["C", 0.1663, 0.1673, 0.0136], ["C", 0.3333, 0.4994, 0.0148], ["C", 0.4956, 0.833, 0.0147], ["C", 0.4998, 0.3336, 0.0144], ["C", 0.6659, 0.6675, 0.013], ["C", 0.831, 0.0005, 0.0138], ["C", 0.6669, 0.1668, 0.0142], ["C", 0.8317, 0.5009, 0.0136], ["C", 0.9987, 0.835, 0.0132], ["C", 0.0019, 0.3376, 0.0136], ["Si", 0.166, 0.6669, 0.0563], ["Si", 0.3328, 0.9996, 0.0561], ["Si", 0.1667, 0.1665, 0.0563], ["Si", 0.3333, 0.4997, 0.0567], ["Si", 0.4991, 0.8335, 0.0565], ["Si", 0.4998, 0.3332, 0.0566], ["Si", 0.6666, 0.6666, 0.056], ["Si", 0.8327, 0.9999, 0.0563], ["Si", 0.6666, 0.1662, 0.0564], ["Si", 0.8331, 0.5003, 0.0562], ["Si", 0.9998, 0.8336, 0.056], ["Si", 0.0007, 0.3348, 0.0563], ["C", 0.1667, 0.5, 0.0705], ["C", 0.3333, 0.8333, 0.0705], ["C", 0.1667, 1.0, 0.0705], ["C", 0.3333, 0.3333, 0.0705], ["C", 0.5, 0.6667, 0.0705], ["C", 0.5, 0.1667, 0.0705], ["C", 0.6667, 0.5, 0.0705], ["C", 0.8333, 0.8333, 0.0705], ["C", 0.6667, 1.0, 0.0705], ["C", 0.8333, 0.3333, 0.0705], ["C", 0.0, 0.6667, 0.0705], ["C", 0.0, 0.1667, 0.0705], ["Si", 0.1667, 0.5, 0.113], ["Si", 0.3333, 0.8333, 0.113], ["Si", 0.1667, 1.0, 0.113], ["Si", 0.3333, 0.3333, 0.113], ["Si", 0.5, 0.6667, 0.113], ["Si", 0.5, 0.1667, 0.113], ["Si", 0.6667, 0.5, 0.113], ["Si", 0.8333, 0.8333, 0.113], ["Si", 0.6667, 1.0, 0.113], ["Si", 0.8333, 0.3333, 0.113], ["Si", 0.0, 0.6667, 0.113], ["Si", 0.0, 0.1667, 0.113], ["C", 0.1667, 0.6667, 0.1272], ["C", 0.3333, 0.0, 0.1272], ["C", 0.1667, 0.1667, 0.1272], ["C", 0.3333, 0.5, 0.1272], ["C", 0.5, 0.8333, 0.1272], ["C", 0.5, 0.3333, 0.1272], ["C", 0.6667, 0.6667, 0.1272], ["C", 0.8333, 0.0, 0.1272], ["C", 0.6667, 0.1667, 0.1272], ["C", 0.8333, 0.5, 0.1272], ["C", 0.0, 0.8333, 0.1272], ["C", 0.0, 0.3333, 0.1272], ["Si", 0.1667, 0.6667, 0.1695], ["Si", 0.3333, 0.0, 0.1695], ["Si", 0.1667, 0.1667, 0.1695], ["Si", 0.3333, 0.5, 0.1695], ["Si", 0.5, 0.8333, 0.1695], ["Si", 0.5, 0.3333, 0.1695], ["Si", 0.6667, 0.6667, 0.1695], ["Si", 0.8333, 0.0, 0.1695], ["Si", 0.6667, 0.1667, 0.1695], ["Si", 0.8333, 0.5, 0.1695], ["Si", 0.0, 0.8333, 0.1695], ["Si", 0.0, 0.3333, 0.1695], ["C", 1.0, 0.5, 0.1835], ["C", 0.1667, 0.8333, 0.1835], ["C", 0.0, 0.0, 0.1835], ["C", 0.1667, 0.3333, 0.1835], ["C", 0.3333, 0.6667, 0.1835], ["C", 0.3333, 0.1667, 0.1835], ["C", 0.5, 0.5, 0.1835], ["C", 0.6667, 0.8333, 0.1835], ["C", 0.5, 1.0, 0.1835], ["C", 0.6667, 0.3333, 0.1835], ["C", 0.8333, 0.6667, 0.1835], ["C", 0.8333, 0.1667, 0.1835], ["Si", 1.0, 0.5, 0.226], ["Si", 0.1667, 0.8333, 0.226], ["Si", 0.0, 0.0, 0.226], ["Si", 0.1667, 0.3333, 0.226], ["Si", 0.3333, 0.6667, 0.226], ["Si", 0.3333, 0.1667, 0.226], ["Si", 0.5, 0.5, 0.226], ["Si", 0.6667, 0.8333, 0.226], ["Si", 0.5, 1.0, 0.226], ["Si", 0.6667, 0.3333, 0.226], ["Si", 0.8333, 0.6667, 0.226], ["Si", 0.8333, 0.1667, 0.226], ["C", 0.1667, 0.6667, 0.2402], ["C", 0.3333, 0.0, 0.2402], ["C", 0.1667, 0.1667, 0.2402], ["C", 0.3333, 0.5, 0.2402], ["C", 0.5, 0.8333, 0.2402], ["C", 0.5, 0.3333, 0.2402], ["C", 0.6667, 0.6667, 0.2402], ["C", 0.8333, 0.0, 0.2402], ["C", 0.6667, 0.1667, 0.2402], ["C", 0.8333, 0.5, 0.2402], ["C", 0.0, 0.8333, 0.2402], ["C", 0.0, 0.3333, 0.2402], ["H", 0.1667, 0.6667, 0.2642], ["H", 0.3333, 0.0, 0.2642], ["H", 0.1667, 0.1667, 0.2642], ["H", 0.3333, 0.5, 0.2642], ["H", 0.5, 0.8333, 0.2642], ["H", 0.5, 0.3333, 0.2642], ["H", 0.6667, 0.6667, 0.2642], ["H", 0.8333, 0.0, 0.2642], ["H", 0.6667, 0.1667, 0.2642], ["H", 0.8333, 0.5, 0.2642], ["H", 0.0, 0.8333, 0.2642], ["H", 0.0, 0.3333, 0.2642], ["O", 0.0244, 0.4329, 0.8419], ["O", 0.4879, 0.4865, 0.9637], ["O", 0.2817, 0.3712, 0.7671], ["N", 0.2592, 0.1576, 0.7242], ["Y", 0.8868, 0.3112, 0.7526], ["O", 0.8437, 0.6746, 0.9616], ["O", 0.8796, 0.0541, 0.9106], ["Ta", 0.4911, 0.679, 0.6794], ["O", 0.0952, 0.72, 0.7823], ["N", 0.5794, 0.1253, 0.8453], ["Y", 0.6947, 0.0083, 0.8782], ["O", 0.5089, 0.0022, 0.651], ["N", 0.0325, 0.5189, 0.7191], ["O", 0.1834, 0.3316, 0.6534], ["Y", 0.0723, 0.2798, 0.8645], ["O", 0.6625, 0.1812, 0.9058], ["O", 0.8756, 0.081, 0.8422], ["Ta", 0.3286, 0.9031, 0.6859], ["O", 0.3577, 0.0129, 0.9108], ["O", 0.4618, 0.8325, 0.8847], ["N", 0.7953, 0.3952, 0.797], ["Y", 0.0725, 0.8962, 0.8048], ["O", 0.991, 0.5169, 0.9621], ["O", 0.5939, 0.8486, 0.8323], ["O", 0.8567, 0.1869, 0.9639], ["N", 0.9774, 0.9914, 0.6549], ["N", 0.6697, 0.3406, 0.6551], ["O", 0.1482, 0.9162, 0.8496], ["O", 0.1753, 0.215, 0.9135], ["O", 0.5196, 0.3221, 0.8166], ["Ta", 0.7529, 0.9514, 0.8091], ["O", 0.3791, 0.516, 0.7043], ["O", 0.2238, 0.8384, 0.7232], ["O", 0.0746, 0.4756, 0.777], ["N", 0.195, 0.8311, 0.6552], ["Ta", 0.4481, 0.1866, 0.7352], ["O", 0.9255, 0.7809, 0.7092], ["O", 0.4291, 0.8037, 0.6956], ["N", 0.8303, 0.6697, 0.6526], ["Y", 0.0263, 0.3405, 0.6838], ["Y", 0.6522, 0.3608, 0.8767], ["Y", 0.4752, 0.5918, 0.7515], ["Y", 0.3695, 0.3225, 0.6802], ["O", 0.7107, 0.7948, 0.8872], ["O", 0.8507, 0.8334, 0.8174], ["O", 0.9359, 0.6505, 0.829], ["O", 0.8461, 0.541, 0.9005], ["O", 0.0229, 0.2295, 0.7309], ["Ta", 0.9893, 0.521, 0.8106], ["N", 0.745, 0.1138, 0.7885], ["N", 0.2927, 0.3859, 0.8442], ["O", 0.664, 0.56, 0.8558], ["Ta", 0.371, 0.3794, 0.9302], ["O", 0.9962, 0.0117, 0.9621], ["O", 0.4828, 0.1267, 0.7733], ["O", 0.3501, 0.6558, 0.6494], ["O", 0.1577, 0.8286, 0.9617], ["Ta", 0.5351, 0.1712, 0.9365], ["O", 0.6465, 0.8344, 0.9638], ["Y", 0.3656, 0.8012, 0.932], ["O", 0.8245, 0.1714, 0.6531], ["O", 0.5019, 0.5167, 0.652], ["Ta", 0.9834, 0.64, 0.9313], ["O", 0.7515, 0.6257, 0.7589], ["O", 0.6629, 0.8182, 0.6513], ["O", 0.3215, 0.6496, 0.965], ["Ta", 0.809, 0.8014, 0.7419], ["Ta", 0.6573, 0.1799, 0.6734], ["O", 0.6569, 0.3205, 0.9639], ["Y", 0.7937, 0.8319, 0.934], ["N", 0.4885, 0.3167, 0.9113], ["Ta", 0.1426, 0.1768, 0.7529], ["Y", 0.7079, 0.5603, 0.8074], ["Y", 0.1708, 0.0107, 0.9315], ["Ta", 0.841, 0.8255, 0.674], ["O", 0.1729, 0.3306, 0.9629], ["O", 0.498, 0.5494, 0.7994], ["O", 0.5531, 0.3782, 0.7249], ["Y", 0.5027, 0.6376, 0.865], ["O", 0.9917, 0.4876, 0.6534], ["O", 0.9854, 0.9708, 0.7602], ["O", 0.3404, 0.6804, 0.7536], ["O", 0.013, 0.3466, 0.9068], ["O", 0.6884, 0.8351, 0.7701], ["Ta", 0.3561, 0.3476, 0.8091], ["Y", 0.8859, 0.7503, 0.8681], ["O", 0.336, 0.1569, 0.6511], ["O", 0.1999, 0.1426, 0.795], ["Y", 0.3556, 0.9494, 0.8657], ["O", 0.9821, 0.8203, 0.9132], ["N", 0.6668, 0.758, 0.7091], ["Y", 0.8711, 0.5398, 0.6871], ["O", 0.3924, 0.53, 0.9066], ["O", 0.7934, 0.2772, 0.7051], ["Ta", 0.6292, 0.1918, 0.8052], ["O", 0.15, 0.6968, 0.9097], ["Ta", 0.1634, 0.6631, 0.7467], ["N", 0.4871, 0.1034, 0.702], ["O", 0.3423, 0.1744, 0.9624], ["N", 0.4976, 0.0085, 0.9611], ["Ta", 0.9999, 0.2183, 0.935]]}, "definitions": "The barrier for holes is the channel's valence edge less the insulator's, and that for electrons is the insulator's conduction edge less the channel's. By our own rule, the glass's valence edge passes over one filled level for every 20 anions, which in oxides usually puts it 0.2 to 0.7 eV under the highest, and with nitrogen can put it further. Its conduction edge passes over up to as many empty levels that are spread over fewer than ten atoms.", "run_times": ["r²SCAN and HSE06 on the channel's crystal (8 atoms): 8 s on 16 vCPUs (Intel Xeon).", "melt, quench and vibrations of the glass with PET-MAD, 6 runs (96 atoms): 1,763 to 1,909 s each on 4 vCPUs (AMD EPYC).", "r²SCAN relaxation of the glass in the DFT code, 6 runs (96 atoms): 224 to 986 s each on 16 vCPUs (Intel Xeon).", "levels of the glass in the DFT code, once with HSE06 and twice with dielectric-dependent PBE0, 6 runs (96 atoms): 315 to 488 s each on 16 vCPUs (Intel Xeon).", "melt and quench of the insulator on the channel with PET-MAD, 10 runs (269 atoms): 802 to 1,471 s each on 16 vCPUs (AMD EPYC, Intel Xeon).", "r²SCAN relaxation of the stack in the DFT code, 10 runs (365 atoms): 210 to 545 s each on 16 vCPUs (Intel Xeon)."]}